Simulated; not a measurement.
{"formula": "Zr2Be17", "space_group": "R-3m", "property": "relaxed structure and formation energy", "method": {"name": "r²SCAN", "program": "dft", "known_error": "On alloys and other crystals with few anions or none in our tests, it missed measured formation enthalpies by 0.05 eV per atom and volumes by 1.5% on average. Its competing phases and elements may have used one too. Put on one zero, their energies agreed within 0.13 meV per atom in nine of ten, but about one magnetic run in fifty ended in another state."}, "notes": ["A learned potential took the relaxation's first steps, and DFT finished it. No distortion of lower symmetry was looked for, except any that an order of spins or orbitals brings, so the crystal may be unstable against one.", "The hull is built from a list of measured and predicted phases of these elements, in the same method. Most of those were relaxed by a learned potential and then loosely by DFT, which in a few left the potential's cell as it was.", "In our tests the cohesive energies of 22 transition metals missed by 0.4 eV per atom on average, and a compound carries its elements' errors in proportion.", "The states at the Fermi level are averaged over about 0.1 eV.", "A label such as Be1 counts that element's sites, in the structure's order.", "The formation energy is relative to ω-Zr (lower in r²SCAN than its usual form) and hcp Be."], "values": {"formation_energy_eV_per_atom": -0.255, "energy_above_hull_meV_per_atom": 0, "cohesive_energy_eV_per_atom": 4.25, "band_gap_eV": 0.0, "states_at_fermi_level_per_eV_per_atom": 0.16, "unenhanced_sommerfeld_coefficient_mJ_per_K2_per_mol_of_atoms": 0.39, "density_g_per_cm3": 3.12, "volume_Å3_per_atom": 9.41, "magnetic_order": "none", "dimensions_of_bonding": 3, "is_polar": false, "nearest_neighbours_Å": {"Be–Be": 2.11, "Zr–Be": 2.65}, "neighbours": {"Zr": "19 Be at 2.65 to 2.87 Å and 1 Zr at 3.57 Å", "Be1": "13 Be at 2.11 to 2.40 Å and 1 Zr at 2.65 Å", "Be2": "10 Be (4 at 2.14, 4 at 2.17 and 2 at 2.30 Å) and 2 Zr at 2.87 Å [icosahedron]", "Be3": "10 Be at 2.14 to 2.40 Å and 2 Zr at 2.70 Å [distorted icosahedron]", "Be4": "9 Be at 2.17 to 2.36 Å and 3 Zr (1 at 2.74, 1 at 2.81 and 1 at 2.86 Å) [distorted icosahedron]"}, "lowest_mixture_of_other_formulas": [{"formula": "ZrBe13", "space_group": "Fm-3c", "share_of_atoms": 0.645, "formation_energy_eV_per_atom": -0.211, "structure_is_from": "the Materials Project"}, {"formula": "ZrBe5", "space_group": "P6/mmm", "share_of_atoms": 0.355, "formation_energy_eV_per_atom": -0.262, "structure_is_from": "the Materials Project"}], "energy_above_that_mixture_meV_per_atom": -26}, "measured": ["Measured: density 3.1 g/cm³.", "Measured: density 3.08 g/cm³ (X-ray).", "Measured: density 3.081 g/cm³ (X-ray density)."], "structure": {"cell": {"a": 7.51, "c": 10.975}, "sites": [["Zr", "6c", 0, 0, 0.3374], ["Be", "6c", 0, 0, 0.0963], ["Be", "9d", 0.5, 0, 0.5], ["Be", "18f", 0.2867, 0, 0], ["Be", "18h", 0.166, 0.834, 0.4911]], "relaxed_in": "r²SCAN", "before_relaxation": {"source": "a calculated one from the Materials Project", "space_group": "R-3m", "cell": {"a": 7.522, "c": 10.987}, "sites": [["Zr", "6c", 0, 0, 0.3376], ["Be", "6c", 0, 0, 0.0969], ["Be", "9d", 0.5, 0, 0.5], ["Be", "18f", 0.2867, 0, 0], ["Be", "18h", 0.1656, 0.8344, 0.4912]]}}, "notes_on_the_results": {"notes": ["Another structure of this formula, one built by analogy with a form of Hf₂Be₁₇, in space group P6_3/mmc, is level with the crystal, and has nearly the same volume.", "The relaxed crystal is itself among the listed phases, one from the Materials Project, and the Materials Project or the COD lists a sample in its space group.", "No lower state came from starting with parallel or opposed spins.", "Its electrons could fill whole bands, but these overlap the next by at least 1.11 eV."]}, "run_times": {"relaxation_and_ground_state": ["r²SCAN single point, 2 runs (19 atoms): 8 s (6×6×6 k-mesh, light settings) and 9 s (54 k-points, spin-polarised) on 4 vCPUs (AMD EPYC).", "r²SCAN single point, 8 runs: from 5 s to 12 s (both of those: 38 atoms, 108 k-points, spin-polarised, light settings) on 16 vCPUs (AMD EPYC), summing to 61 s.", "r²SCAN relaxation, 2 runs (19 atoms): 6 s (200 k-points, 5 steps) and 9 s (9×9×9 k-mesh, 4 steps) on 16 vCPUs (AMD EPYC).", "r²SCAN single point with band energies (19 atoms, 7×7×7 k-mesh, bands at 155 k-points): 12 s on 16 vCPUs (AMD EPYC).", "Together these used 25 vCPU-minutes."]}}